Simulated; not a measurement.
{"formula": "HfS3", "space_group": "Cmcm", "property": "point defect", "of": {"defect": "N on S's site", "site": ["S", "8g", 0.2042, 0.9111, 0.25]}, "method": {"name": "HSE06 supercell at one k-point, with the atoms held where r²SCAN+rVV10 left them after a search in PBEsol, and corrected for its size", "program": "VASP 6.6.1, with our DFT code for the band gap and the permittivities, and pydefect 0.10.1 for the correction"}, "notes": ["Charges from +1 to −1 were calculated, in a supercell of 48 atoms whose images lie 10.1 Å apart. There, at one mean-value k-point, away from Γ, VASP relaxed eleven defect structures with PBEsol, and then, with r²SCAN+rVV10, the best at each charge that the defect held. A relaxation stops, often at its first step in the second functional, once it is predicted to gain under 4 meV more in the first or 8 meV in the second, and that gain is counted. One that runs out of steps may have up to 50 meV left. The size correction (after Kumagai and Oba) uses a static permittivity of 5.5 to 14.3 by axis. Of two sites it is on the one that is lowest at a charge of −1, by 0.54 eV in PBEsol. Its other charges were started only there, and on another site its levels may differ.", "VASP then ran HSE06 on three of the defect's structures and on the perfect cell, with the atoms held. Those are the states that were stable in r²SCAN or might become so, and the hybrid hasn't tested any other charge. The valence-band top is the perfect cell's highest level, moved by r²SCAN's step from its k-point to the true top, and the gap of 1.8 eV is HSE06's by our DFT code. These values leave out spin–orbit coupling, which hardly changes the ground state's gap.", "Only the nearest neighbours are listed, so longer bonds may be left out.", "The remaining notes are on the crystal's structure and ground state.", "The gap in r²SCAN+rVV10 is typically 20 to 30% too narrow, by our tests."], "caution": "Some of these results are doubtful; see the notes after them.", "structure": {"cell": {"a": 5.1, "b": 18.193, "c": 3.596}, "sites": [["Hf", "4c", 0, 0.1742, 0.25], ["S", "4c", 0, 0.7239, 0.25], ["S", "8g", 0.2042, 0.9111, 0.25]], "relaxed_in": "r²SCAN+rVV10", "starting_structure": "a calculated one from the Alexandria database"}, "values": {"host_band_gap_eV": 1.79, "stable_charges": [0, -1], "transition_levels": [{"charges": "0/-1", "above_valence_band_eV": 1.1, "below_conduction_band_eV": 0.69}]}, "ground_state": {"method": "r²SCAN+rVV10", "program": "our DFT code", "energy_above_hull_meV_per_atom": 8, "magnetic_order": "none"}, "notes_on_the_results": {"notes": ["As the Fermi level rises through the gap, the defect's charge goes from 0 to −1. (0/−1) lies 1.10 eV above the valence-band top and 0.69 eV below the conduction-band bottom. No positive state was found to be stable in the gap (though the crossing (+1/0) lies only 0.03 eV inside the valence band).", "Counting from the valence-band top, the study from r²SCAN+rVV10's energies, in the same gap, has (+1/0) at 0.03 eV; (0/−1) at 1.02 eV.", "At a charge of −1, it has 1 S at 1.78 Å and 2 Hf at 2.07 Å, where S had 1 S at 2.08 Å, and lies 0.6 Å off the site. At a charge of 0, with one unpaired electron and 85% of the atoms' spin on one N and one S, it has 1 S at 1.67 Å, where S had 1 S at 2.08 Å, and lies 0.7 Å off the site.", "At a charge of +1, HSE06 leaves a force of 0.8 eV/Å, net of any in the perfect cell, on an atom of a localised state that misses being stable by 0.03 eV, so that state might gain up to some tenths of an eV by relaxing.", "The remaining notes are on the crystal's structure and ground state.", "The crystal lies 8 meV per atom above another structure of this formula, one from the Materials Project in space group P2_1/m."], "on_the_method": {"known_error": "Only two deep acceptors' levels were checked, which were 0.06 and 0.13 eV deeper than measured."}}, "run_times": {"this_property": ["Our DFT code, r²SCAN single point, 2 runs (8 atoms): 8 s (60 k-points) and 10 s (224 k-points) on 4 vCPUs (AMD EPYC).", "Our DFT code, r²SCAN single point with band energies, 2 runs (8 atoms, 60 k-points): 6 s (bands at 4 k-points) and 10 s (bands at 68 k-points) on 4 vCPUs (AMD EPYC).", "Our DFT code, HSE06 single point with band energies (8 atoms, 96 k-points, bands at 1 k-point): 47 s on 16 vCPUs (AMD EPYC).", "Our DFT code, r²SCAN single point with band energies (8 atoms, 140 k-points, bands at 4 k-points): 5 s on 4 vCPUs (AMD EPYC).", "Our DFT code, r²SCAN DFPT Γ-point phonons, permittivity and Born charges with their ground state (8 atoms, 140 k-points, 480-point k-mesh for the density and further k-points of its own for the field's response): 55 s on 16 vCPUs (AMD EPYC).", "pydefect, finite-size charge corrections, 12 runs: 2 to 3 s each on 4 vCPUs (AMD EPYC), summing to 35 s.", "Its runs, timed or not, include those on the perfect crystal, and the semilocal search for the defect's structures."]}}